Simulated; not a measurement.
{"material": "amorphous Si₅₇B₃₁Al₁₂ oxynitride with 57% N", "nominal_atomic_percent": {"Al": 5.02, "B": 12.98, "N": 33.14, "O": 25.0, "Si": 23.86}, "how_its_cells_were_made": "The learned potential PET-MAD-S 1.6 cooled 6 melts of about 100 atoms (starting temperature 3800 to 4300 K) at 110 to 120 K/ps, with its pressure corrected to DFT's, to 45% of their starting temperature, and then to 300 K in a few ps. VASP, in r²SCAN+rVV10 without spin, then relaxed each glass's atoms and volume at 0 K. Springs kept the hot anions from pairing. So fast a quench leaves more disorder than a real glass has, and the composition may really crystallise or unmix.", "caution": "Some of these results are doubtful; see the notes after them.", "cells": 6, "density": {"method": "The volume that VASP's r²SCAN+rVV10 gave after the learned potential's quench.", "known_error": "It was 4% from the measured density (root mean square) in 45 oxide glasses and dense films.", "g_per_cm3": 2.58}, "thermal_conductivity": {"method": "Calculated by the harmonic theory of Allen and Feldman, in r²SCAN+rVV10 without spin, by our plane-wave PAW DFT code. That relaxed each cell's atoms again at its volume, to 0.003 eV/Å, and found its force constants by perturbation theory, at 500 eV and Γ. They were interpolated to 4×4×4 wavevectors, with the long-ranged forces of the Born charges. A mode's diffusivity sums its couplings to the others by the heat flux, and we gave that sum's delta function a Gaussian's standard deviation of 1.8 to 1.9 meV, which is four spacings of the lower half of the modes. The modes have Bose–Einstein statistics, and the structure is frozen at every temperature. Anharmonicity, the long free paths of sound waves, any electrons' heat and a film's interfaces are left out.", "known_error": "It usually reads low, and it failed its check on films. For about 55 bulk oxide glasses at room temperature, it gave a median 0.8 of the measured value, and 0.65 to 1.1 for eight in ten. About a quarter of those were measured as diffusivities, which we multiplied by our own heat capacities. For 19 oxide and nitride films the median was 0.8 too, but that range was 0.5 to 1.6, and it predicted the changes between one laboratory's films no better than assuming none. In–Zn and In–Ga–Zn oxides read 0.45 to 0.75, and no oxide of Hf or Zr could be checked. Other temperatures are nearly unchecked, and the cold values can be much lower still, as Si₃N₄'s was at 100 K.", "numerical_tests": "In tests on three to fourteen oxide cells each, other k-points, a higher cutoff or HSE06 moved the value at 300 K by under 2%. Twice the atoms moved Al₂O₃'s by 2%, and SiO₂'s by −1 ± 8%. VASP's force constants, with our own sum, agreed within 3% in two cells.", "cautions": ["Some of these results are doubtful; see the notes after them."], "at_300_k_w_per_m_k": 1.07, "its_standard_error_over_the_cells": 0.02, "by_cell_at_300_k_w_per_m_k": {"1": 1.07, "2": 1.13, "3": 1.06, "4": 1.11, "5": 1.02, "6": 1.06}, "thermal_diffusivity_at_300_k_mm2_per_s": 0.558, "by_temperature_w_per_m_k": {"100 K": 0.423, "150 K": 0.657, "200 K": 0.835, "250 K": 0.97, "300 K": 1.07, "400 K": 1.22, "500 K": 1.31, "600 K": 1.36}, "notes_on_the_results": {"cautions": ["In cells 2 and 4, halving or doubling the Gaussian changes the value at 100 K by 11 to 12%."]}}, "minimum_thermal_conductivity": {"method": "Cahill and Pohl's formula, for comparison, with the speeds of sound from Voigt's averages of VASP's r²SCAN+rVV10 elastic constants. For those a learned potential proposed how the ions follow a strain.", "known_error": "For about 75 oxides and nitrides, the value at 300 K was a median 1.0 times the measured one, and 0.7 to 1.6 for eight in ten. Such cells' Young's moduli average about a fifth under the measured ones, so the speeds are probably a tenth low.", "longitudinal_and_transverse_speeds_km_per_s": [8.49, 4.86], "at_300_k_w_per_m_k": 1.4, "at_high_temperature_w_per_m_k": 2.0}, "thermodynamics": {"method": "Our harmonic sums over the same r²SCAN+rVV10 modes of our DFT code, at constant volume.", "known_error": "They weren't checked against measurements. They leave out anharmonicity, expansion, the glass transition and the configurational entropy.", "heat_capacity_j_per_g_k": {"100 K": 0.203, "150 K": 0.361, "200 K": 0.506, "250 K": 0.634, "300 K": 0.745, "400 K": 0.916, "500 K": 1.03, "600 K": 1.12}, "vibrational_entropy_at_300_k_j_per_k_and_mole_of_atoms": 10.7, "zero_point_energy_mev_per_atom": 116.0}, "vibrations": {"method": "Our sums over the same harmonic r²SCAN+rVV10 modes and Allen–Feldman diffusivities of our DFT code, with the cells pooled. A participation ratio is 1 where all atoms share a mode's energy equally.", "known_error": "They weren't checked against measurements. In four cells of various glasses, VASP's wavenumbers agreed within about 5 cm⁻¹ (root mean square). So small a cell describes the lowest band poorly, and overstates a localised mode's participation ratio.", "columns": ["per cent of the modes", "their mean diffusivity in mm²/s", "per cent of the conductivity at 300 K", "their mean participation ratio at Γ", "per cent of the infrared intensity at Γ, by the Born charges of every cell"], "by_wavenumber_per_cm": {"0 to 100": [1.9, 1.469, 9.1, 0.28, 0.1], "100 to 200": [8.7, 0.817, 22.4, 0.42, 0.4], "200 to 300": [11.2, 0.682, 22.5, 0.45, 1.1], "300 to 400": [11.7, 0.589, 18.1, 0.46, 2.7], "400 to 500": [10.4, 0.468, 11.2, 0.45, 5.3], "500 to 600": [8.2, 0.395, 6.2, 0.42, 4.5], "600 to 700": [8.9, 0.312, 4.4, 0.34, 5.8], "700 to 800": [8.0, 0.251, 2.5, 0.32, 9.1], "800 to 900": [7.0, 0.202, 1.4, 0.25, 12.3], "900 to 1000": [6.1, 0.181, 0.8, 0.19, 13.4], "1000 to 1100": [6.4, 0.198, 0.7, 0.16, 14.8], "1100 to 1200": [4.4, 0.204, 0.4, 0.12, 11.0], "1200 to 1300": [3.2, 0.19, 0.2, 0.1, 7.7], "1300 to 1400": [2.2, 0.177, 0.1, 0.08, 6.8], "1400 to 1500": [1.4, 0.163, 0.0, 0.05, 4.3], "1500 to 1600": [0.2, 0.009, 0.0, 0.03, 0.2], "1700 to 1800": [0.1, 0.031, 0.0, 0.02, 0.3], "1900 to 2000": [0.1, 0.039, 0.0, 0.02, 0.3]}}, "dielectric_response": {"method": "Perturbation theory in r²SCAN+rVV10 by our DFT code, on a shifted 2×2×2 mesh, with the ions' part from the harmonic modes at Γ. One soft mode can dominate that part in a cell, so these are medians over every cell.", "known_error": "These weren't themselves checked against measurements. In 356 oxide cells both constants were a median 2% above those of a method in VASP, whose static constant erred by about 25% against measured oxides. That one was 1.6 to 1.8 times too high for five of nine films with much La or Zr, and only 0.4 to 0.6 of the four highest measured constants, those of Nb₂O₅, SrTa₂O₆, LaLuO₃ and a bismuth borate.", "electronic_dielectric_constant": 3.15, "static_dielectric_constant": 6.28, "mean_born_charges_e": {"Al": 2.8, "B": 2.11, "N": -2.17, "O": -1.84, "Si": 3.23}}, "notes_on_the_results": {"caution": ["In these cells, as last relaxed in r²SCAN+rVV10 by our DFT code, boron has only two neighbours within 2 Å at 2 of 78 sites. The learned potential's fast quench often leaves such atoms, which a real glass needn't have. In r²SCAN+rVV10, cells with them typically have a harmonic mode at 1,800 to 2,100 cm⁻¹, which cells without them lack."]}, "run_times": ["r²SCAN+rVV10 relaxation, perturbation theory with a field and Allen–Feldman sums in our DFT code, 6 runs (98 to 103 atoms): 309 to 466 s each on 16 vCPUs (AMD EPYC)."]}